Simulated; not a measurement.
{"formula": "Cs2AgAmBr6", "space_group": "Fm-3m", "property": "effective masses", "method": {"name": "r²SCAN+rVV10 without spin–orbit coupling or phonons, as the bare bands' conductivity masses, averaged over each edge's carriers at 300 K", "program": "The DFT code and BoltzTraP2 26.3.1", "known_error": "We have no test on magnets or on bands as narrow as its electrons', whose masses depend strongly on the functional, and whose real carriers often hop as small polarons."}, "notes": ["The distance to the next band is the least at one k-point, among the states within 0.1 eV of the edge.", "The masses are averaged over magnetic domains.", "The moments are held in their order, which a real crystal may have lost at 300 K. Another order, even of nearly the same energy, can halve or double a heavy mass.", "The magnetic cell is 4 times as large as the crystal's primitive cell. That folds the bands, so the next band can be the same one, brought from another wavevector.", "In reality an actinide's 5f bands are much changed by spin–orbit coupling and by correlation, which are left out, so the figures for any edge that is made of them are only a rough guide.", "The remaining notes are on the crystal's structure and ground state.", "Nearly all the compounds of Am from which the hull is built are copies of like elements' compounds, so a missing competing phase is likelier than usual.", "A partly filled 5f shell has several states in r²SCAN, and a calculation can end in one that is up to 0.1 eV per atom above the lowest, with another gap and another ranking of the magnetic orders. In our tests against measurement, r²SCAN bound trivalent americium too weakly, by about 0.8 eV for each Am atom, and tetravalent by 0.4. So it can make americium divalent where it really isn't.", "The ground state's moments on americium are the spins alone, without the orbital moments that spin–orbit coupling brings. In trivalent americium, the usual kind, the orbital moment cancels the spin, so americium may really have no moment.", "r²SCAN puts the filled 5f levels of americium too high and the empty ones too low, so the real gap may be much wider than r²SCAN's, as it was by 1.5 to 2 eV in our tests of three dioxides.", "r²SCAN+rVV10 can choose the wrong magnetic order, or give one to a crystal that really has none."], "caution": "Some of these results are doubtful; see the notes after them.", "values": {"electron_mass_mₑ": 7.2, "electron_density_of_states_mass_mₑ": 4.5, "effective_density_of_conduction_states_at_300_K_per_cm3": 2.4e+20, "distance_to_the_next_conduction_band_of_its_spin_eV": 0.02, "hole_mass_mₑ": 1.9, "hole_density_of_states_mass_mₑ": 2.9, "effective_density_of_valence_states_at_300_K_per_cm3": 1.2e+20, "distance_to_the_next_valence_band_of_its_spin_eV": 0.05}, "structure": {"cell": {"a": 11.264}, "sites": [["Cs", "8c", 0.25, 0.25, 0.25], ["Ag", "4a", 0, 0, 0], ["Am", "4b", 0.5, 0.5, 0.5], ["Br", "24e", 0.2482, 0, 0]], "relaxed_in": "r²SCAN+rVV10", "starting_structure": "a guess, made by putting other elements into another crystal's structure, with its cell estimated from like compounds, by learned potentials and a fit to DFT's volumes"}, "ground_state": {"method": "r²SCAN+rVV10", "program": "dft", "energy_above_hull_meV_per_atom": 5, "magnetic_order": "antiferromagnetic"}, "notes_on_the_results": {"notes": ["The gap of these bands, 0.26 eV, is well under HSE06's, 1.98, so their edges may be other states than the real ones, or have other shapes.", "The remaining notes are on the crystal's structure and ground state.", "In its magnetic order, a distortion strains the crystal by up to 1.1% and shifts atoms by up to 0.03 Å, which is averaged out in the structure that is given.", "The ground state's band edges weren't searched for again with spin–orbit coupling, so its gap with that may be too wide."]}, "run_times": {"this_property": ["r²SCAN+rVV10 single point with band energies, 8 runs (40 atoms, 36 k-points, spin-polarised): from 3.0 min (bands at 15 k-points) to 17 min (bands at 160 k-points) on 16 vCPUs, summing to 71 min.", "BoltzTraP2, band interpolation and Boltzmann transport (40 atoms, 12 bands, 365 irreducible k-points): 4 s on 4 vCPUs (AMD EPYC).", "Together these used 19 vCPU-hours."]}}